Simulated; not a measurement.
{"formula": "Bi2O3", "space_group": "P2_1/c", "property": "point defect", "of": {"defect": "Bi vacancy", "site": ["Bi", "4e", 0.2103, 0.5943, 0.0732]}, "method": {"name": "r²SCAN supercell at one k-point, searched from several starting structures in PBEsol, corrected for its size, and set against HSE06's band edges", "program": "VASP 6.6.1, with our DFT code for the band edges and the permittivity, and pydefect 0.10.1 for the correction"}, "notes": ["The band edges are HSE06's, by our DFT code, 3.3 eV apart. Aligned by the mean electrostatic potential, HSE06's valence-band top lies 0.45 eV below r²SCAN's, and its conduction-band bottom 0.18 eV above r²SCAN's, whose gap is 2.71 eV with the supercell's settings. These values leave out spin–orbit coupling, which narrows the ground state's gap by 0.24 eV. Unless it is said below, a deep level stays put while those edges move, so its depth changes by that edge's shift.", "Only the nearest neighbours are listed, so longer bonds may be left out.", "The remaining notes are on the crystal's structure and ground state.", "With spin–orbit coupling a gap in r²SCAN is usually too narrow, so it needn't be nearer the real one than the gap without."], "caution": "Some of these results are doubtful; see the notes after them.", "values": {"stable_charges": null, "transition_levels": null, "formation_energy_with_fermi_level_at_valence_band_top_eV": null, "formation_energy_with_fermi_level_in_mid_gap_eV": null}, "structure": {"cell": {"a": 9.309, "b": 7.342, "c": 10.114, "beta": 102.54}, "sites": [["Bi", "4e", 0.073, 0.1275, 0.1643], ["Bi", "4e", 0.2103, 0.5943, 0.0732], ["Bi", "4e", 0.2909, 0.1152, 0.9335], ["Bi", "4e", 0.4149, 0.5958, 0.8189], ["O", "4e", 0.0712, 0.1324, 0.825], ["O", "4e", 0.2163, 0.5614, 0.5748], ["O", "4e", 0.2217, 0.0466, 0.3434], ["O", "4e", 0.2683, 0.1966, 0.6136], ["O", "4e", 0.3068, 0.6419, 0.2838], ["O", "4e", 0.4187, 0.6481, 0.0304]], "relaxed_in": "r²SCAN", "starting_structure": "a calculated one from the Materials Project"}, "ground_state": {"method": "r²SCAN", "program": "our DFT code", "energy_above_hull_meV_per_atom": 10, "magnetic_order": "none"}, "notes_on_the_results": {"notes": ["Charges from +3 to −3 were calculated, in a supercell of 80 atoms whose images lie 11.9 Å apart. There, at one mean-value k-point, away from Γ, VASP relaxed 61 defect structures with PBEsol, and then, with r²SCAN, the best at each charge that the defect held. A relaxation stops, often at its first step in the second functional, once it is predicted to gain under 4 meV more in the first or 8 meV in the second, and that gain is counted. One that runs out of steps may have up to 50 meV left. The size correction (after Kumagai and Oba) uses a static permittivity of 22 to 86 by axis. Of three sites it is on the one that is lowest at a charge of −3, by 0.16 and 0.24 eV in PBEsol. Its other charges were started only there, and on another site its levels may differ. Of the four sites that Bi has, only three were calculated.", "The defect's levels aren't settled, since at a charge of +3 and +2 the whole cell rearranged. Started from the same rearrangement, the perfect supercell gains nothing that matters in PBEsol, so the rearrangement is the defect's own, and reaches too far for this cell.", "The study goes on without counting those runs of the defect, so none of the numbers below is settled. That leaves no calculated state at a charge of +2, though one there may be stable. It may lie far lower, so any formation energy below may be far too high, and any charge beyond those that were calculated is a guess. As the Fermi level rises through the gap, the defect's charge goes from +3 to +1, then −1, then −3. (+3/+1) isn't settled: at a charge of +2, a state that holds its electron may be missing. Whatever that state's energy, the charges +3 and +1 cross 0.08 eV above the valence-band top and 3.26 eV below the conduction-band bottom. The charge of +1 may not be stable at all, since the state at a charge of +2 may lie lower. (+1/−1) lies 0.83 eV above the valence-band top and 2.50 eV below the conduction-band bottom. It takes more than one electron at once (negative U), and there the charge 0 lies 0.21 eV higher. (−1/−3) isn't settled: at a charge of −2, the search for a trapped hole found only one that has at most a quarter of its orbital on any one atom, and whose depth this method can't give. Such a carrier can still be a small polaron that one atom shares with its neighbours. By r²SCAN or r²SCAN+rVV10, with the self-interaction taken out, most that we examined had over two thirds of their orbital on seven atoms. Whatever that state's energy, the charges −1 and −3 cross 1.07 eV above the valence-band top and 2.26 eV below the conduction-band bottom. The charge of −1 may not be stable at all, since the state at a charge of −2 may lie lower.", "At a charge of −3, its 5 nearest O (at first 2.11 to 2.57 Å away) move by up to 0.5 Å outwards. At a charge of −1, one O atom nearby moves 1.6 Å away from the site, and then has 2 Bi at 2.12 to 2.28 Å. At a charge of +1, one O atom nearby moves 1.8 Å away from the site, and then has 2 Bi at 2.15 to 2.32 Å, while one other O atom moves 1.1 Å. At a charge of +3, one O atom nearby moves 1.9 Å, into the empty site, and then has 1 O at 1.37 Å, while one other O atom moves 1.2 Å, and 4 atoms have between them formed 2 O–O bonds of 1.38 Å.", "Formation energy, not settled: 1.54 eV with the Fermi level in mid-gap (2.57 eV at the valence-band top and −3.46 eV at the conduction-band bottom), under the conditions of growth that favour the defect most, with a chemical potential, counted from the element at 0 K, of −1.54 eV for Bi, in equilibrium with O₂ gas at 1000 K and 1 bar. Under the conditions that favour it least, it costs 1.54 eV more. Where the energy is below zero, the defect would form until it had moved the Fermi level.", "At a charge of +1 the defect can capture an electron from the conduction-band bottom, which frees 2.29 eV. Its luminescence isn't settled, since its level (+1/0) turns on whether one of its orbitals moves with a band edge, which is in doubt, so these numbers are only for information. The atoms then move, by 9.3 amu^½ Å in mass-weighted distance, and give 1.08 eV to phonons, so the emission peaks at 1.21 eV. Of that relaxation, 0.22 eV is the correction for the cell's size, mostly for the ions' polarisation beyond it. The motion and its forces are only those within the cell. By the forces that set off that motion, the phonons' mean energy is 41 meV, and so the Huang–Rhys factor is 26. That makes the band 0.49 eV wide at half its height in the cold, and 0.61 eV at 300 K. The two states' parabolas cross 0.34 eV up, which is the classical barrier to capture without light. Any error in HSE06's gap passes into these energies. This capture is at the level (+1/0), 1.05 eV above the valence-band top and 2.29 eV below the conduction-band bottom. That isn't among the levels above, since the state at a charge of 0 misses being stable by 0.21 eV where it comes nearest. In that state, with one unpaired electron and 53% of the atoms' spin on three O, one O atom nearby moves 1.7 Å away from the site, and then has 2 Bi at 2.14 to 2.28 Å.", "At a charge of +3 and +1 at least one starting structure didn't settle, or rearranged the whole cell, and is left out. At a charge of −1 or above, the vacancy's holes can bond the anions around it in many ways. So further starting structures brought those anions together, or moved one towards the empty site. The most promising new structures, if any, were also relaxed in r²SCAN, and count where it finds them clearly lower. A still lower one isn't ruled out.", "These further numbers aren't settled. States at a charge of +3 and +2 aren't counted, since the whole cell rearranged. A state at a charge of −2 isn't counted, since a carrier might trap itself more deeply. If they are counted, then by r²SCAN's own states, at +3, +2, +1, 0, −1, −2 and −3, (+3/+1) lies 0.65 eV above the valence-band top, the metastable (−2/−3) lies 0.80 eV above the valence-band top, the metastable (+3/+2) lies 0.74 eV below the conduction-band bottom and the uncounted state at a charge of +2 misses being stable by 1.95 eV. A carrier in a wide orbital is counted from its band edge there, and moves with it from r²SCAN to HSE06. The energy of a hole in a wide orbital depends on the cell. At its one k-point, the perfect crystal's highest filled level lies 0.12 eV below the valence-band top. At a charge of −2 the search for a trapped hole found one that is bound by 0.77 eV, but only 23% of it lies on its leading atom. The distortion that traps the hole costs 0.90 eV, so that its light would peak at 1.67 eV.", "The remaining notes are on the crystal's structure and ground state.", "The crystal lies 10 meV per atom above another structure of this formula, a measured one (COD 1526458) in space group P2_1/c too but with its atoms arranged differently.", "The ground state's band edges weren't searched for again with spin–orbit coupling, so its gap with that may be too wide.", "Without spin–orbit coupling, a wide gap in r²SCAN of an oxide of Bi is typically within about 10% of the measured edge of absorption."], "on_the_method": {"known_error": "This sort of defect wasn't checked systematically, but donors' levels deeper than 0.1 eV were 0.4 eV from measured ones on average, and anion vacancies' 0.6 eV; formation energies were 0.5 eV off for Schottky and Frenkel pairs, nearly all in halides, and a like calculation of neutral oxygen vacancies was 0.8 eV off."}}, "run_times": {"this_property": ["Our DFT code, r²SCAN single point, 2 runs (40 atoms): 8 s (18 k-points) and 15 s (60 k-points) on 16 vCPUs (AMD EPYC).", "Our DFT code, HSE06 single point with band energies (40 atoms, 18 k-points, bands at 3 k-points): 5.5 min on 32 vCPUs (AMD EPYC).", "Our DFT code, r²SCAN single point with band energies (40 atoms, 36 k-points, bands at 4 k-points): 13 s on 16 vCPUs (AMD EPYC).", "Our DFT code, r²SCAN DFPT Γ-point phonons, permittivity and Born charges with their ground state (40 atoms, 24 k-points, further k-points of its own for the field's response): 4.1 min on 16 vCPUs (AMD EPYC).", "Our DFT code, r²SCAN DFPT Γ-point phonons with their ground state (40 atoms, 90 k-points): 15 min on 16 vCPUs (AMD EPYC).", "pydefect, finite-size charge corrections, 81 runs: 2 to 6 s each on 4 vCPUs (AMD EPYC), summing to 3.5 min.", "Its runs, timed or not, include those on the perfect crystal, and any on an element, but not those behind its hull of competing phases."]}}